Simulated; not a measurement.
{"reaction": "La(NEt2)3 + H2O → La(NEt2)2(OH) + HNEt2", "what": "Exchange of NEt2 in tris(diethylamido)lanthanum with H2O, in the gas", "ligands": {"NEt2": "diethylamido", "OH": "hydroxo"}, "about": "Each species is calculated as one uncharged molecule in vacuum, in its lowest form found, whatever its form in a real solid, liquid or vapour. Molecules are chosen to fill series, and some have never been made.", "series": ["Exchange of NEt2 in M(NEt2)3 with H2O, in the gas", "Exchange of X in LaX3 with H2O, in the gas"], "method": {"program": "The DFT code, in Gaussian basis sets, with all electrons and scalar relativity (X2C).", "structures": "Shapes, conformers and spins were searched with the learned potential OrbMol-v2. The lowest few of each spin were then relaxed in PBE0-D3(BJ), which also gave the harmonic vibrations. That used x2c-TZVPPall on C and H, and the energies' basis on other atoms.", "energies": "Single points on those structures, each with a search for lower electronic states, in x2c-TZVPPall (quadruple zeta from K on) with added diffuse functions, and with no counterpoise correction. Open shells are unrestricted, and so is a singlet where that lowers it. Each species has the spin that is lowest in ωB97M-V, which is the main method. ωB97M(2) is a double hybrid.", "CCSD(T)": "On restricted Hartree–Fock orbitals, in x2c-TZVPPall, plus MP2's change on going to x2c-QZVPPall with added diffuse functions. Hf to Hg instead have cc-pwCVTZ-PP and cc-pwCVQZ-PP, with core potentials. The valence is correlated, with any shells just under it, and the rest is frozen. It isn't extrapolated to a complete basis.", "thermal_terms": "An ideal gas at 1 bar, of rigid rotors with PBE0-D3(BJ)'s unscaled harmonic vibrations. The entropy of modes under about 100 cm⁻¹ is damped by Grimme's formula. Only one conformer counts, so entropies and free energies of floppy molecules are rough. All the methods share these terms, and the spin–orbit shift.", "charges_and_bond_orders": "Intrinsic charges and spin populations come from the DFT code's own form of intrinsic atomic orbitals, and bond orders are Wiberg–Mayer indices in similar orbitals.", "spin_orbit_coupling": "Its shift is that of self-consistent two-component PBE0, in a triple-zeta basis with spin–orbit core potentials on heavy atoms. A light degenerate radical has its first-order lowering instead, and a free F, Cl or Br atom has its hydride's shift plus that lowering (an atom's from the DFT code's built-in PBE atom)."}, "check_against_measurements": "This reaction counts as unchecked, as the check had too few cases like it. On 30 measured exchange enthalpies (nearly all the mean, per ligand, of replacing all of a centre's halides, methyls or hydrides with HF or water), ωB97M-V is off by a mean of 5 kJ/mol (11%), and passes the marks that were set beforehand.", "check_of_the_search": "Of 139 random reactions that were searched again, with 2.5 times the effort and other random starts, 0 of 263 species and 2 of 32 saddles came out over 4 kJ/mol lower. The largest fall in a barrier was 41 kJ/mol (13%). The reaction enthalpies moved by a mean of 0.1 kJ/mol (0.04%). That leaves out 1 whose repeat hadn't ended.", "products_less_reactants": {"enthalpy_at_298_K_kJ_per_mol": {"ωB97M-V": -72.4, "PBE0-D3(BJ)": -67.5, "r²SCAN-D4": -72.2, "ωB97M(2)": -71.2, "CCSD(T)": -65.8}, "agreement": "The 5 values agree on its sign. They span 7 kJ/mol, or 9% of ωB97M-V's.", "its_parts_kJ_per_mol": {"ωB97M-V electronic energy": -76.2, "spin–orbit shift": 0.0, "PBE0-D3(BJ) zero-point energy": 7.1, "heating to 298 K": -3.4}, "PBE0-D3(BJ)_entropy_at_298_K_J_per_mol_K": 50, "ωB97M-V_Gibbs_energy_at_1_bar_kJ_per_mol": {"298 K": -87, "500 K": -99, "700 K": -112}, "D3(BJ)_dispersion's_part_of_PBE0's_value_kJ_per_mol": 21.9}, "barrier": {"path": "One step, in the reactant's spin, in which one molecule of the co-reactant binds to the centre, and passes a hydrogen to the leaving ligand's donor atom. No other mechanism was searched, and one may be faster. Any complex of the two reactants isn't calculated here. Where a Lewis acid meets a base such as NH3 or H2O, the barrier from their complex can be higher by 100 kJ/mol or more.", "no_result": "The learned potential OrbMol-v2 found a saddle point, but neither PBE0-D3(BJ) nor ωB97M-V gave one from it that joins these reactants and products. That doesn't show that there is none."}, "species": [{"species": "La(NEt2)3", "name": "tris(diethylamido)lanthanum", "formula": "C12H30LaN3", "spin": "singlet", "starts_relaxed": {"by the learned potential": 52, "by DFT, until clearly higher": 2}, "in_PBE0-D3(BJ)": {"bonds_to_the_centre": [{"ligand": "NEt2", "count": 2, "distances_Å": {"La–N": 2.306}, "bond_order": 0.9, "relaxed_force_constant_N_per_m": 162, "ligand's_intrinsic_charge_e": -0.35}, {"ligand": "NEt2", "count": 1, "distances_Å": {"La–N": 2.286}, "bond_order": 0.94, "relaxed_force_constant_N_per_m": 171, "ligand's_intrinsic_charge_e": -0.35}], "angles_degrees": {"N–La–N": [108, 113, 116]}, "centre's_charge_e": {"intrinsic": 1.05, "Bader": 2.0}, "dipole_moment_D": 3.09, "highest_filled_level_eV": -5.12, "orbital_gap_eV": 4.16, "zero_point_energy_kJ_per_mol": 1078.9, "entropy_at_298_K_J_per_mol_K": 685, "strongest_harmonic_infrared_bands_[cm⁻¹,km/mol]": [[881, 133], [1197, 193], [1209, 204], [2919, 913], [2927, 223]], "atoms_Å": "La 0.000 0.000 0.000; C 0.509 -0.182 3.110; C -0.803 0.588 3.072; N -1.318 0.744 1.739; C -2.564 1.459 1.751; C -3.059 1.784 0.355; H 0.387 -1.204 2.726; H 1.303 0.323 2.545; H 0.874 -0.284 4.132; H -1.527 0.065 3.723; H -0.639 1.570 3.555; H -2.459 2.405 2.312; H -3.347 0.891 2.287; H -4.011 2.317 0.391; H -2.345 2.419 -0.177; H -3.209 0.881 -0.243; C 1.044 3.322 0.815; C 2.169 2.661 0.043; N 1.848 1.320 -0.364; C 2.893 0.773 -1.189; C 2.666 -0.690 -1.543; H 0.779 2.753 1.710; H 0.142 3.405 0.200; H 1.325 4.329 1.128; H 2.405 3.285 -0.837; H 3.085 2.677 0.661; H 3.872 0.851 -0.684; H 3.004 1.343 -2.129; H 1.742 -0.847 -2.113; H 2.645 -1.319 -0.643; H 3.479 -1.071 -2.163; C -2.450 -1.995 -0.929; C -2.242 -1.106 -2.145; N -1.074 -0.281 -1.999; C -0.698 0.403 -3.211; C -1.653 1.509 -3.649; H -1.596 -2.667 -0.787; H -3.336 -2.621 -1.040; H -2.595 -1.410 -0.012; H -3.163 -0.517 -2.299; H -2.154 -1.749 -3.039; H -0.588 -0.315 -4.044; H 0.295 0.851 -3.066; H -1.291 2.002 -4.555; H -1.750 2.262 -2.864; H -2.650 1.117 -3.862"}}, {"species": "H2O", "name": "water", "formula": "H2O", "smiles": "O", "spin": "singlet"}, {"species": "La(NEt2)2(OH)", "name": "bis(diethylamido)(hydroxo)lanthanum", "formula": "C8H21LaN2O", "spin": "singlet", "starts_relaxed": {"by the learned potential": 48, "by DFT, until clearly higher": 2}, "in_PBE0-D3(BJ)": {"bonds_to_the_centre": [{"ligand": "NEt2", "count": 1, "distances_Å": {"La–N": 2.3}, "bond_order": 0.89, "relaxed_force_constant_N_per_m": 165, "ligand's_intrinsic_charge_e": -0.36}, {"ligand": "NEt2", "count": 1, "distances_Å": {"La–N": 2.275}, "bond_order": 0.95, "relaxed_force_constant_N_per_m": 180, "ligand's_intrinsic_charge_e": -0.35}, {"ligand": "OH", "count": 1, "distances_Å": {"La–O": 2.153}, "bond_order": 1.02, "relaxed_force_constant_N_per_m": 222, "ligand's_intrinsic_charge_e": -0.42}], "angles_degrees": {"N–La–N": [109], "N–La–O": [111, 117]}, "centre's_charge_e": {"intrinsic": 1.14, "Bader": 2.06}, "dipole_moment_D": 2.61, "highest_filled_level_eV": -5.27, "orbital_gap_eV": 4.27, "zero_point_energy_kJ_per_mol": 750.2, "entropy_at_298_K_J_per_mol_K": 591, "strongest_harmonic_infrared_bands_[cm⁻¹,km/mol]": [[234, 111], [334, 137], [520, 169], [2917, 159], [2922, 402]], "atoms_Å": "La 0.000 0.000 0.000; C 2.052 1.769 2.059; C 1.833 0.456 2.789; N 0.988 -0.424 2.034; C 0.858 -1.715 2.644; C -0.085 -2.620 1.864; H 2.548 1.601 1.097; H 1.105 2.284 1.872; H 2.686 2.445 2.635; H 2.816 -0.012 2.979; H 1.411 0.665 3.789; H 0.479 -1.636 3.678; H 1.835 -2.224 2.729; H -0.183 -3.598 2.338; H -1.097 -2.196 1.817; H 0.280 -2.809 0.847; C 1.806 1.118 -3.451; C 0.965 -0.036 -2.915; N 1.417 -0.613 -1.671; C 2.687 -1.282 -1.785; C 3.017 -2.089 -0.545; H 2.820 0.793 -3.687; H 1.869 1.919 -2.711; H 1.368 1.529 -4.365; H -0.064 0.344 -2.781; H 0.884 -0.810 -3.697; H 3.509 -0.572 -1.966; H 2.684 -1.955 -2.660; H 2.295 -2.899 -0.406; H 2.991 -1.461 0.351; H 4.010 -2.536 -0.619; O -0.742 1.994 -0.327; H -0.857 2.895 -0.619"}}, {"species": "HNEt2", "name": "diethylamine", "formula": "C4H11N", "smiles": "CCNCC", "spin": "singlet"}], "run_times": ["search over shapes, conformers and spins, with the learned potential OrbMol-v2, 4 runs (3 to 46 atoms): 13 to 733 s each on 4 vCPUs (AMD EPYC).", "PBE0-D3(BJ) relaxations and vibrations, in the DFT code, 2 runs (33 to 46 atoms): 1,135 to 1,358 s each on 16 vCPUs (AMD EPYC).", "single points in four functionals, with PBE0's charges and bond orders, in the DFT code, 2 runs (33 to 46 atoms): 332 to 562 s each on 16 vCPUs (AMD EPYC).", "PBE0-D3(BJ) relaxations and vibrations, in the DFT code, 2 runs (3 to 16 atoms): 7 to 40 s each on 4 vCPUs (AMD EPYC).", "single points in four functionals, with PBE0's charges and bond orders, in the DFT code, 2 runs (3 to 16 atoms): 13 to 66 s each on 4 vCPUs (AMD EPYC).", "PBE0 single points without and with spin–orbit coupling, in the DFT code, 2 runs (33 to 46 atoms): 53 to 73 s each on 16 vCPUs (AMD EPYC).", "CCSD(T) in a triple-zeta basis, and MP2 in a quadruple-zeta one, in the DFT code, 2 runs (33 to 46 atoms): 69 to 600 s each on one H200.", "PBE0 single points without and with spin–orbit coupling, in the DFT code, 2 runs (3 to 16 atoms): 3 to 6 s each on 4 vCPUs (AMD EPYC).", "CCSD(T) in a triple-zeta basis, and MP2 in a quadruple-zeta one, in the DFT code (3 atoms): 3 s on 4 vCPUs (AMD EPYC).", "CCSD(T) in a triple-zeta basis, and MP2 in a quadruple-zeta one, in the DFT code (16 atoms): 30 s on 16 vCPUs (AMD EPYC).", "search for the saddle point, with the learned potential OrbMol-v2 (49 atoms): 3,916 s on 4 vCPUs (AMD EPYC).", "PBE0-D3(BJ) saddle search and vibrations, in the DFT code (49 atoms): 3,290 s on 32 vCPUs (AMD EPYC).", "ωB97M-V saddle search, relaxations and vibrations, in the DFT code (49 atoms): 64 s on one H200."]}